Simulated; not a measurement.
{"material": "amorphous Hf₅₂Ta₄₈ oxide", "family": "amorphous high-κ oxides", "design": {"base": "Ta", "second": "Hf", "second_percent": 52, "third": null, "third_percent": 0, "fourth": null, "fourth_percent": 0, "nitrogen": 0}, "nominal_atomic_percent": {"Hf": 16.05, "O": 69.14, "Ta": 14.81}, "method": "One cell of this glass, which learned potentials quenched from the melt and DFT then relaxed. One cell's values scatter about the glass's. Springs kept the hot anions from pairing. So fast a quench leaves more disorder than a real glass has, and the composition may really crystallise or unmix. VASP then calculated the cells in r²SCAN+rVV10 at one k-point, without spin. A cell counts as relaxed if no force is over 0.15 eV/Å. A learned potential proposes how the ions follow a strain or a field, and directions in which it slides are pinned. That can leave one cell's modulus a fifth too high. The moduli are Voigt's averages, an upper bound. Neighbours are counted within 1.32 times the cation's usual distance to its three nearest anions, and their means are over the cations. The mean bond length averages each kind of bond's median. The formation energy is from the elements' crystals and molecules, whose runs had their own cutoff and k-meshes, with no correction. The electrons' responses are plain r²SCAN's. The spectrum is of independent electrons on a finer mesh, with the empty bands raised by HSE06's shift. Tauc's line is fitted where α is 30,000 to 200,000 per cm, and no gap is given where it ends well below the cells' lowest transitions. The index is at 633 nm, from ε∞ in a finite field, with that spectrum's dispersion.", "check_against_measurements": {"summary": "Against measurements on dense films and bulk glasses of oxides and oxynitrides, this method's mean error, and its root-mean-square error in a change, were: density 1% low and 5% (45 cases); Young's modulus 18% low and 21% (29 cases); index 1% high and 3% (34 cases); dielectric constant κ 3% low and 37% (76 cases); Tauc gap 13% low and 23% (31 cases, and 1 with no value). Over amorphous materials of all sorts, they were 1% high and 2% for 50 bond lengths, and 1% high and 13% for 53 coordination numbers. No formation energy or thermal conductivity was compared.", "properties": {"density": {"bar": "met", "least_change_taken_as_resolved": "12%"}, "Young's modulus": {"bar": "missed, with an error in a change of 21% (23% among films), against a bar of 11% and 64% for predicting no change", "least_change_taken_as_resolved": "26%"}, "refractive index": {"bar": "missed, with an error in a change of 4.1% among films, against a bar of 3.5% and 19% for predicting no change", "least_change_taken_as_resolved": "7%"}, "dielectric constant κ": {"bar": "missed, with an error in a change of 37% (45% among films), against a bar of 15% and 90% for predicting no change", "least_change_taken_as_resolved": "57%"}, "Tauc gap": {"bar": "missed, with an error in a change of 23%, against a bar of 9% and 39% for predicting no change", "least_change_taken_as_resolved": "26%"}, "mean bond length": {"bar": "missed, with an error in a change of 2.7% among films, against a bar of 2% and 22% for predicting no change", "least_change_taken_as_resolved": "4%"}, "mean coordination number": {"bar": "missed, with an error in a change of 13% (15% among films), against a bar of 10% and 69% for predicting no change", "least_change_taken_as_resolved": "17%"}}}, "atoms_in_the_cell": {"Hf": 16, "O": 72, "Ta": 16}, "density_g_per_cm3": 8.642, "youngs_modulus_gpa": 138.672, "mean_coordination": 6.25, "mean_bond_length_angstrom": 2.044, "formation_energy_ev_per_atom": -3.356, "bulk_modulus_gpa": 128.076, "shear_modulus_gpa": 52.546, "failures": [], "structure_from_the_learned_potential": {"cubic_cell_side_angstrom": 11.012, "positions_angstrom": {"Hf": [[6.177, 7.258, 0.139], [2.735, 9.184, 10.851], [6.529, 1.646, 7.999], [6.99, 10.813, 5.374], [4.317, 7.88, 8.217], [2.232, 8.292, 5.551], [5.29, 3.521, 0.749], [2.278, 0.901, 1.91], [10.756, 7.987, 8.619], [7.753, 9.479, 8.267], [7.874, 7.046, 6.457], [2.937, 2.04, 9.967], [3.287, 5.871, 10.673], [3.936, 6.94, 2.63], [0.745, 6.472, 2.448], [0.214, 0.193, 9.425]], "O": [[8.223, 0.703, 6.788], [8.79, 7.708, 8.183], [5.19, 0.019, 4.312], [10.025, 7.686, 10.65], [6.245, 8.021, 7.785], [3.217, 1.319, 3.606], [0.542, 2.191, 10.203], [5.006, 6.556, 9.599], [3.669, 2.088, 0.918], [6.604, 3.138, 10.369], [10.281, 1.208, 4.902], [4.054, 7.786, 0.63], [5.748, 2.589, 2.905], [7.795, 9.157, 6.234], [2.203, 0.468, 8.539], [0.418, 10.687, 2.312], [0.97, 2.342, 2.478], [7.433, 4.089, 1.674], [5.066, 5.513, 1.054], [6.362, 5.715, 6.2], [9.389, 3.069, 3.053], [9.82, 3.648, 5.583], [10.179, 7.838, 2.433], [9.378, 4.174, 10.248], [2.04, 0.265, 10.953], [5.831, 10.791, 7.277], [1.438, 4.961, 10.465], [2.616, 7.435, 9.509], [6.951, 9.528, 3.732], [2.038, 3.16, 8.455], [8.098, 1.402, 1.072], [3.541, 10.201, 1.711], [10.921, 0.978, 7.57], [1.334, 2.618, 5.322], [4.618, 1.404, 8.99], [10.608, 3.461, 7.82], [1.321, 8.286, 1.191], [10.923, 5.834, 8.499], [3.771, 7.017, 6.341], [7.118, 8.913, 10.344], [8.396, 2.573, 8.276], [8.638, 9.487, 1.5], [4.807, 5.752, 3.864], [9.412, 9.419, 4.159], [4.072, 9.635, 9.271], [7.854, 6.978, 4.355], [3.482, 9.454, 6.731], [8.501, 5.206, 7.541], [10.325, 5.331, 1.457], [6.15, 10.682, 1.291], [7.915, 6.858, 1.457], [0.487, 4.927, 3.745], [0.837, 9.311, 9.932], [3.896, 3.921, 10.314], [1.278, 9.941, 4.905], [1.375, 4.954, 6.338], [4.055, 8.621, 3.828], [2.498, 5.874, 1.612], [0.979, 8.046, 7.018], [7.425, 0.27, 9.443], [7.441, 5.786, 10.262], [3.896, 3.677, 4.995], [3.859, 4.58, 7.25], [6.116, 1.878, 5.835], [6.157, 3.662, 7.935], [2.054, 7.136, 3.868], [3.564, 1.523, 6.413], [7.825, 0.993, 3.937], [5.954, 8.053, 2.147], [9.828, 9.877, 8.5], [9.88, 10.722, 10.932], [9.855, 6.692, 5.894]], "Ta": [[10.796, 10.588, 4.072], [2.509, 3.385, 6.649], [5.127, 9.802, 2.791], [3.808, 0.041, 7.673], [9.682, 1.998, 6.764], [10.536, 9.001, 0.785], [4.699, 2.001, 4.504], [8.639, 5.222, 0.789], [0.194, 3.965, 9.593], [7.715, 10.674, 0.247], [7.569, 4.273, 8.92], [0.13, 3.145, 3.926], [4.661, 5.45, 5.725], [10.538, 5.198, 6.697], [7.78, 2.288, 2.647], [8.147, 8.166, 3.027]]}}, "structure_relaxed_by_dft": {"cubic_cell_side_angstrom": 10.987, "positions_angstrom": {"Hf": [[6.173, 7.243, 0.134], [2.736, 9.169, 10.838], [6.512, 1.648, 7.981], [6.988, 10.777, 5.363], [4.299, 7.854, 8.188], [2.238, 8.269, 5.521], [5.284, 3.518, 0.769], [2.274, 0.901, 1.903], [10.745, 7.952, 8.606], [7.756, 9.458, 8.262], [7.856, 7.04, 6.446], [2.941, 2.046, 9.947], [3.288, 5.85, 10.642], [3.928, 6.914, 2.616], [0.75, 6.45, 2.431], [0.221, 0.2, 9.395]], "O": [[8.207, 0.691, 6.784], [8.775, 7.68, 8.181], [5.185, 0.017, 4.312], [10.002, 7.656, 10.626], [6.229, 8.005, 7.763], [3.175, 1.268, 3.623], [0.519, 2.171, 10.172], [5.006, 6.538, 9.567], [3.662, 2.087, 0.933], [6.591, 3.133, 10.344], [10.261, 1.236, 4.873], [4.054, 7.762, 0.617], [5.706, 2.567, 2.92], [7.788, 9.129, 6.231], [2.194, 0.49, 8.521], [0.409, 10.642, 2.284], [0.958, 2.338, 2.469], [7.361, 4.083, 1.682], [5.052, 5.513, 1.056], [6.366, 5.692, 6.178], [9.343, 3.108, 3.038], [9.779, 3.652, 5.566], [10.161, 7.816, 2.432], [9.34, 4.154, 10.216], [2.044, 0.267, 10.923], [5.815, 10.765, 7.261], [1.449, 4.933, 10.449], [2.609, 7.416, 9.479], [6.922, 9.487, 3.737], [2.027, 3.173, 8.455], [8.097, 1.419, 1.073], [3.529, 10.166, 1.696], [10.895, 0.964, 7.539], [1.326, 2.632, 5.31], [4.61, 1.407, 8.972], [10.591, 3.452, 7.789], [1.334, 8.256, 1.19], [10.905, 5.811, 8.49], [3.778, 7.008, 6.313], [7.112, 8.899, 10.327], [8.372, 2.572, 8.256], [8.618, 9.462, 1.497], [4.8, 5.725, 3.849], [9.367, 9.411, 4.143], [4.058, 9.619, 9.242], [7.86, 6.942, 4.345], [3.476, 9.434, 6.699], [8.49, 5.197, 7.513], [10.314, 5.316, 1.43], [6.141, 10.68, 1.302], [7.897, 6.833, 1.45], [0.464, 4.939, 3.758], [0.839, 9.293, 9.926], [3.901, 3.907, 10.299], [1.242, 9.903, 4.903], [1.391, 4.966, 6.33], [4.039, 8.6, 3.82], [2.496, 5.851, 1.599], [1.022, 8.018, 7.023], [7.402, 0.281, 9.416], [7.434, 5.776, 10.239], [3.868, 3.669, 4.989], [3.852, 4.586, 7.251], [6.11, 1.873, 5.822], [6.125, 3.66, 7.901], [2.057, 7.106, 3.848], [3.56, 1.52, 6.4], [7.824, 0.977, 3.924], [5.948, 8.038, 2.136], [9.824, 9.847, 8.474], [9.843, 10.697, 10.898], [9.851, 6.72, 5.899]], "Ta": [[10.759, 10.573, 4.049], [2.501, 3.386, 6.639], [5.124, 9.783, 2.786], [3.805, 0.027, 7.668], [9.656, 1.998, 6.744], [10.516, 8.98, 0.785], [4.657, 1.972, 4.524], [8.614, 5.189, 0.789], [0.191, 3.959, 9.568], [7.717, 10.673, 0.249], [7.545, 4.269, 8.89], [0.107, 3.146, 3.914], [4.66, 5.431, 5.711], [10.515, 5.194, 6.668], [7.736, 2.296, 2.654], [8.123, 8.134, 3.011]]}}, "run_times": ["melt and quench on the learned potential PET-MAD-S 1.6, 6 runs (97 to 104 atoms): 7,103 to 10,073 s each on 4 vCPUs (AMD EPYC).", "r²SCAN+rVV10 relaxation in VASP, 6 runs (97 to 104 atoms): 441 to 1,561 s each on 16 vCPUs (AMD EPYC, Intel Xeon).", "r²SCAN response to a field in VASP, 4 runs (97 to 104 atoms): 885 to 1,838 s each on 16 vCPUs (AMD EPYC, Intel Xeon).", "r²SCAN+rVV10 force constants in VASP, 4 runs (97 to 104 atoms): 678 to 905 s each on 16 vCPUs (AMD EPYC).", "r²SCAN+rVV10 elastic constants in VASP, 6 runs (97 to 104 atoms): 747 to 1,213 s each on 16 vCPUs (AMD EPYC, Intel Xeon).", "HSE06 levels in VASP, 4 runs (97 to 104 atoms): 190 to 305 s each on 16 vCPUs (Intel Xeon).", "r²SCAN optical spectrum in VASP, 4 runs (97 to 104 atoms): 444 to 623 s each on 16 vCPUs (Intel Xeon)."]}